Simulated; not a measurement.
{"formula": "Ca3GeSe4", "space_group": "Pmm2", "property": "large polarons", "method": {"name": "r²SCAN+rVV10, by Fröhlich's model and Feynman's solution of it, from the band masses, the Born charges and the vibrations at Γ, with the response to a field in r²SCAN", "program": "dft", "known_error": "In our tests on six simple semiconductors and halides, the electrons' coupling lay within 20% of the value that follows from measurements in five (listed by Devreese, arXiv:cond-mat/0004497) and was half of it in CuCl (whose measured phonon we took from memory), and holes, edges of d or f bands and compounds of Pb, Bi or Po weren't tested."}, "notes": ["Spin–orbit coupling is left out. Where an edge is made of the levels of Se, other than s levels, it can change that carrier's mass severalfold, and the other values change with the mass.", "Masses are in electron masses, at the polar phonons' energy from each band edge, and α is the Fröhlich coupling. The model leaves out short-range forces, which can trap a carrier whatever its α.", "Here k is in the reciprocal vectors of the cell that is given.", "The remaining notes are on the crystal's structure and ground state.", "The gap in r²SCAN+rVV10 is typically 20 to 30% too narrow, by our tests."], "caution": "Some of these results are doubtful; see the notes after them.", "structure": {"cell": {"a": 4.109, "b": 11.747, "c": 4.18}, "sites": [["Ca", "1a", 0, 0, 0], ["Ca", "2h", 0.5, 0.2519, 0.4945], ["Ge", "1b", 0, 0.5, 0.0365], ["Se", "1c", 0.5, 0, 0.4998], ["Se", "1d", 0.5, 0.5, 0.4382], ["Se", "2g", 0, 0.2538, 0.9961]], "relaxed_in": "r²SCAN+rVV10", "starting_structure": "a calculated one from the Open Quantum Materials Database"}, "values": {"electron_frohlich_coupling": 1.67, "electron_polaron_binding_meV": 38, "electron_polaron_mass_m_e": 0.61, "hole_frohlich_coupling": 2.84, "hole_polaron_binding_meV": 65, "hole_polaron_mass_m_e": null, "mean_longitudinal_polar_phonon_meV": 22}, "ground_state": {"method": "r²SCAN+rVV10", "program": "dft", "energy_above_hull_meV_per_atom": 36, "magnetic_order": "none"}, "notes_on_the_results": {"notes": ["ε∞ is 7.78 and ε₀ is 34.5, and 1/ε∞ − 1/ε₀, as a mean over directions, is 0.0968. The longitudinal polar modes that screen most lie between 12 and 31 meV.", "Electrons, at a point near k = (0.03, 0.02, 0.5): the conductivity mass is 0.41, and α uses ⟨√m⟩² = 0.43. Summed over the polar modes, α is 1.67, and with a mean phonon of 22 meV the length √(ħ/2mω) is 20.2 Å. The polaron is bound by 37.5 meV, and its mass is 0.61. With the band's anisotropy, the coupling adds to the polaron's mass, to first order, as α = 2.02 would in a round band. By direction and band, the masses run from about 0.22 to 2.8 or more, so one mass stands for them only roughly.", "Holes, at the zone-boundary point k = (0, 0, 0.5): the conductivity mass is 0.60, and α uses ⟨√m⟩² = 1.2. Summed over the polar modes, α is 2.84, and with a mean phonon of 22 meV the length √(ħ/2mω) is 12.0 Å. The polaron is bound by 65.4 meV, and its mass is 1.5. With the band's anisotropy, the coupling adds to the polaron's mass, to first order, as α = 4.34 would in a round band. By direction and band, the masses run from about 0.24 to 11 or more, so one mass stands for them only roughly. The conductivity mass and the polaron's mass are unsure, since they depend on how the band is interpolated and averaged between the calculated directions. The band is no ellipsoid, and by a rough estimate its warping could change the polaron's mass by over a fifth. So the polaron's mass counts as no value.", "Each band within 0.12 eV of an edge is calculated out to 0.4 Å⁻¹ from it, and interpolated smoothly between the calculated directions. The conductivity mass is from the carriers' mean squared speed in those bands, by Boltzmann's weights. Their kT is set to two fifths of the phonons' energy, so that a parabolic band's current would be carried at that energy.", "For the coupling and the range of masses, a band is taken as a parabola in each direction, which understates α and the polaron's mass where it flattens further out. Where it doesn't reach the phonons' energy, the parabola is fitted where it comes nearest to that, and is rough. In the coupling, a split-off band counts by its Boltzmann factor at 300 K, or is left out if it's over 0.04 eV away and flat in some direction. A polaron's mass is the conductivity mass times the factor that Feynman's whole solution gives for the ellipsoid that best fits its band.", "With so narrow a calculated gap, ε∞ and a light band's mass can be far off, and the polarons' values with them.", "The remaining notes are on the crystal's structure and ground state.", "The crystal's relaxation began in space group Pm with 8 atoms in the primitive cell, and ended within 0.03 Å of the higher symmetry of space group Pmm2."]}, "run_times": {"this_property": ["r²SCAN+rVV10 finite-difference Γ-point phonons with their ground state (8 atoms, 120 k-points): 1.9 min on 16 vCPUs (Intel Xeon).", "r²SCAN DFPT permittivity and Born charges with their ground state (8 atoms, 120 k-points, 200-point k-mesh for the density and further k-points of its own for the field's response): 50 s on 16 vCPUs (AMD EPYC).", "r²SCAN+rVV10 single point with band energies (8 atoms, 50 k-points, bands at 204 k-points): 14 s on 16 vCPUs (AMD EPYC).", "r²SCAN+rVV10 single point with band energies, 4 runs (8 atoms, 50 k-points): from 10 s (bands at 1 k-point) to 25 s (bands at 56 k-points) on 4 vCPUs (Intel Xeon), summing to 57 s.", "Together these used 51 vCPU-minutes."]}}